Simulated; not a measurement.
{"formula": "NiCu5Ga2", "space_group": "Pbam", "property": "relaxed structure and formation energy", "method": {"name": "r²SCAN", "program": "dft", "known_error": "On alloys and other crystals with few anions or none in our tests, it missed measured formation enthalpies by 0.05 eV per atom and volumes by 1.5% on average. Its competing phases and elements may have used any of our builds. Put on one zero, their energies agreed within 0.13 meV per atom in nine of ten, but about one magnetic run in fifty ended in another state."}, "notes": ["A learned potential took the relaxation's first steps, and DFT finished it. No distortion of lower symmetry was looked for, except any that an order of spins or orbitals brings, so the crystal may be unstable against one.", "The hull is built from a list of measured and predicted phases of these elements, in the same method. Most of those were relaxed by a learned potential and then loosely by DFT, which in a few left the potential's cell as it was.", "In our tests the cohesive energies of 22 transition metals missed by 0.4 eV per atom on average, and a compound carries its elements' errors in proportion.", "The states at the Fermi level are averaged over about 0.1 eV.", "A label such as Cu1 counts that element's sites, in the structure's order.", "The formation energy is relative to ferromagnetic fcc Ni, fcc Cu and α-Ga.", "Our list of phases has no other structure of this formula, so none was compared."], "values": {"formation_energy_eV_per_atom": -0.133, "energy_above_hull_meV_per_atom": 28, "cohesive_energy_eV_per_atom": 3.86, "band_gap_eV": 0.0, "states_at_fermi_level_per_eV_per_atom": 0.36, "unenhanced_sommerfeld_coefficient_mJ_per_K2_per_mol_of_atoms": 0.85, "density_g_per_cm3": 8.97, "volume_Å3_per_atom": 11.93, "magnetic_order": "none", "dimensions_of_bonding": 3, "is_polar": false, "nearest_neighbours_Å": {"Ni–Ga": 2.49, "Cu–Cu": 2.54, "Cu–Ga": 2.54}, "neighbours": {"Ni": "4 Ga at 2.49 Å and 8 Cu (2 at 2.58 and 6 at 2.60 Å) [cuboctahedron]", "Cu1": "6 Cu (4 at 2.55 and 2 at 2.57 Å), 2 Ni at 2.58 Å and 4 Ga at 2.58 Å [cuboctahedron]", "Cu2": "7 Cu at 2.54 to 2.58 Å, 4 Ga (2 at 2.58 and 2 at 2.59 Å) and 1 Ni at 2.60 Å [cuboctahedron]", "Cu3": "4 Ga at 2.54 to 2.62 Å, 6 Cu (2 at 2.54 and 4 at 2.55 Å) and 2 Ni at 2.60 Å [cuboctahedron]", "Ga": "2 Ni at 2.49 Å and 10 Cu at 2.54 to 2.62 Å [cuboctahedron]"}, "shortest_distances_of_other_pairs_Å": {"Ga–Ga": 3.45, "Ni–Ni": 3.59}, "lowest_mixture_of_other_formulas": [{"formula": "Cu5Ga", "space_group": "P-62m", "share_of_atoms": 0.375, "formation_energy_eV_per_atom": -0.075, "structure_is_by_analogy": true}, {"formula": "Ni2Ga3", "space_group": "P-3m1", "share_of_atoms": 0.312, "formation_energy_eV_per_atom": -0.426, "structure_is_from": "the Materials Project"}, {"formula": "Cu", "share_of_atoms": 0.312}], "energy_above_that_mixture_meV_per_atom": 28}, "structure": {"cell": {"a": 5.153, "b": 10.323, "c": 3.589}, "sites": [["Ni", "2a", 0, 0, 0], ["Cu", "2c", 0, 0.5, 0], ["Cu", "4g", 0.0135, 0.2516, 0], ["Cu", "4h", 0.2408, 0.6276, 0.5], ["Ga", "4h", 0.2327, 0.8801, 0.5]], "relaxed_in": "r²SCAN", "before_relaxation": {"source": "a calculated one from the Alexandria database", "space_group": "Pbam", "cell": {"a": 5.199, "b": 10.417, "c": 3.669}, "sites": [["Ni", "2a", 0, 0, 0], ["Cu", "2c", 0, 0.5, 0], ["Cu", "4g", 0.0149, 0.2515, 0], ["Cu", "4h", 0.2399, 0.6281, 0.5], ["Ga", "4h", 0.2319, 0.8808, 0.5]]}}, "notes_on_the_results": {"notes": ["The relaxed crystal is itself among the listed phases, one from Alexandria.", "No lower state came from starting with parallel or opposed spins."]}, "run_times": {"relaxation_and_ground_state": ["The learned potential PET-OMat, first guess at the structure, which DFT may not use (16 atoms): 24 s on 4 vCPUs (AMD EPYC).", "r²SCAN single point, 3 runs (16 atoms): from 27 s (180 k-points, light settings) to 57 s (60 k-points, spin-polarised) on 4 vCPUs (Intel Xeon), summing to 1.9 min.", "r²SCAN single point, 9 runs: from 10 s (16 atoms, 180 k-points, spin-polarised, light settings) to 80 s (32 atoms, 96 k-points, spin-polarised, light settings) on 16 vCPUs, summing to 4.0 min.", "r²SCAN relaxation, 2 runs (16 atoms, 5 steps): 19 s (448 k-points) and 34 s (210 k-points) on 16 vCPUs.", "r²SCAN single point with band energies (16 atoms, 240 k-points, bands at 228 k-points): 22 s on 16 vCPUs (Intel Xeon).", "Together these used 94 vCPU-minutes."]}}